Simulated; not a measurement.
{"formula": "LaSb2", "space_group": "Cmce", "property": "Seebeck coefficient against doping and temperature", "of": {"carriers": "holes"}, "method": {"name": "Boltzmann equation at a constant relaxation time, on HSE06's bands with spin–orbit coupling, as our own script fitted them to its levels and r²SCAN's", "program": "The DFT code and BoltzTraP2 26.3.1", "known_error": "In our tests on five undoped semimetals at 300 K, it had the wrong sign in two, and missed the measured coefficients by 8 to 79 μV/K, while it gave another, Fe₂VAl, a false gap of about 1 eV. In later tests with the DFT code on ScAs and WSi₂, whose bands overlap by over 1 eV, it had the right signs, and missed their small coefficients by up to 7 μV/K. Our only test on a doped crystal whose bands overlap by over 0.1 eV in r²SCAN was Cu₃SbSe₄, which is really a semiconductor, and there it missed measured coefficients by up to 370 μV/K."}, "notes": ["BoltzTraP2 interpolated the bands from 691 k-points that symmetry leaves distinct, and misses further points near the edges by about 17 meV.", "Each mass is that of one parabolic band with as many holes and the same conductivity or Seebeck coefficient. Those are of the holes alone, and count the undoped crystal's own among them.", "While one sign of carrier conducts, the coefficient depends on how the relaxation time changes with energy, and not on its length. The second set of values has scattering in proportion to the density of states, which in doped crystals missed measurements by more, nearly always falling short, and sometimes had the wrong sign. Among undoped semimetals it had the measured sign in CoSi, NbP, NbAs, TaAs and ScAs, but on r²SCAN's bands not in Fe₂VAl.", "Doping only moves the Fermi level in the static crystal's bands, which is crude at 10²¹ per cm³. Phonon drag and polarons are left out, and whether the crystal can be so doped or so heated isn't calculated."], "caution": "Some of these results are doubtful; see the notes after them.", "values": {"seebeck_coefficient_microvolt_per_K": null}, "structure": {"cell": {"a": 6.328, "b": 6.208, "c": 18.738}, "sites": [["La", "8f", 0, 0.1346, 0.1099], ["Sb", "8e", 0.25, 0.3696, 0.25], ["Sb", "8f", 0, 0.1295, 0.4383]], "relaxed_in": "r²SCAN+rVV10", "starting_structure": "a calculated one from the Materials Project"}, "ground_state": {"method": "r²SCAN+rVV10", "program": "dft", "energy_above_hull_meV_per_atom": 0, "magnetic_order": "none"}, "notes_on_the_results": {"notes": ["The interpolation misses further points near the edges by about 17 meV, which is more than our check allows. So the figures are only a guide, and aren't counted as this crystal's values.", "The bands are r²SCAN's, corrected by a fit to HSE06's own levels at 48 k-points. Near the edges the fit misses a point that is left out of it by about 13 meV, on average.", "The bands have an overlap of 0.54 eV, against an overlap of 0.46 eV in r²SCAN with spin–orbit coupling. A narrow gap or an overlap can change much with the method, and these results with it. HSE06 places f bands only roughly, so these results would be unreliable if the narrow f bands of La lay near a band edge, which this calculation doesn't tell.", "Within 0.3 eV of their top, the valence bands have maxima at a point near k = (0, 0.29, 0) (2 valleys) and at a point near k = (0, 0.21, 0.5) (2 valleys, 0.03 eV lower). Here k is in the reciprocal axes of the conventional cell. Valleys with a barrier of under 15 meV between them count as one.", "If the real crystal has a gap, even HSE06 may leave it too narrow or closed, since the structure was relaxed without one, which can move the bonds that set it.", "The undoped crystal's own electrons and holes change the coefficient by 10 μV/K or more up to 10²¹ per cm³ at 300 K, up to 10²¹ at 600 K and up to 10²¹ at 900 K, and the second set's often at heavier doping and lower temperature too. Those values, of which some even have their sign reversed, hang on the overlap, and on giving electrons and holes the same relaxation time.", "The undoped values hang on the overlap, and the coefficient above all on the assumption that electrons and holes have the same relaxation time.", "The values without an axis are for grains of all orientations side by side. It can conduct under 5% as well along c as it does at best, so the coefficient there is of little use, and a few carriers of the other sign can set it.", "No doping that was calculated gives the coefficient the carriers' own sign, so they have no power factor."]}, "run_times": {"this_property": ["r²SCAN single point (12 atoms, 24 k-points): 11 s on 4 vCPUs (AMD EPYC).", "r²SCAN single point (12 atoms, 256 k-points): 13 s on 16 vCPUs (AMD EPYC).", "r²SCAN single point with band energies, 4 runs (12 atoms, 196 k-points): from 13 s (bands at 22 k-points) to 36 s (bands at 400 k-points) on 16 vCPUs (AMD EPYC), summing to 89 s.", "r²SCAN+SOC single point with band energies, 11 runs (12 atoms, 196 k-points): from 48 s (bands at 17 k-points) to 2.0 min (bands at 89 k-points) on 16 vCPUs (AMD EPYC), summing to 17 min.", "Gaussian-process model of a hybrid's correction to the bands, 4 runs: 2 to 3 s each on 4 vCPUs (AMD EPYC), summing to 10 s.", "HSE06+SOC single point with band energies, 4 runs (12 atoms, 15 k-points, light settings): from 17 min (bands at 9 k-points) to 21 min (bands at 12 k-points) on 32 vCPUs (AMD EPYC), summing to 76 min.", "BoltzTraP2, band interpolation and Boltzmann transport (12 atoms, 16 bands, 691 irreducible k-points): 14 s on 4 vCPUs (AMD EPYC).", "BoltzTraP2, band interpolation and search for valleys (12 atoms, 16 bands, 691 irreducible k-points): 11 s on 4 vCPUs (AMD EPYC).", "Together these used 45 vCPU-hours."]}}